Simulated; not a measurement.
{"formula": "CaY2GeC", "space_group": "P4/mmm", "property": "band gap", "method": {"name": "HSE06, without phonons or spin–orbit coupling", "program": "dft", "known_error": "In our tests HSE06 closed several narrow gaps, of up to 0.3 eV, and an optical one of 0.75 eV. A zero can also be false where the real crystal has a lower symmetry."}, "structure": {"cell": {"a": 4.836, "c": 4.834}, "sites": [["Ca", "1a", 0, 0, 0], ["Y", "2e", 0, 0.5, 0.5], ["Ge", "1c", 0.5, 0.5, 0], ["C", "1b", 0, 0, 0.5]], "relaxed_in": "r²SCAN", "starting_structure": "a calculated one from the Alexandria database"}, "values": {"band_gap_eV": 0.0}, "ground_state": {"method": "r²SCAN", "program": "dft", "energy_above_hull_meV_per_atom": 86, "band_gap_eV": 0.0, "magnetic_order": "none"}, "notes_on_the_results": {"notes": ["The valence and conduction bands overlap, by at least 0.55 eV."]}, "run_times": {"this_property": ["HSE06 single point with band energies (5 atoms, 128 k-points, bands at 8 k-points): 11 s on 16 vCPUs (AMD EPYC)."]}}